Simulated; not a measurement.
{"formula": "Ni9Zn2Al", "space_group": "P4/mmm", "property": "magnetic ground state among collinear orders", "method": {"name": "r²SCAN", "program": "dft", "known_error": "On metals of V to Ni other than oxides and halides in our tests, it told rightly whether a magnet has a net moment or is an antiferromagnet in 82 of 96, made strong magnets' net moments 14% too large on average, and gave moments to 13 of 22 that have no magnetic order. Its competing phases and elements may have used any of our builds. Put on one zero, their energies agreed within 0.13 meV per atom in nine of ten, but about one magnetic run in fifty ended in another state."}, "notes": ["The moments are spins alone, and a site's is that within a sphere whose radius is about 0.4 of its atom's shortest bond.", "A label such as Ni1 counts that element's sites, in the structure's order.", "Moments that are too large can reverse the polarisation's sign, as they do in iron.", "In our tests r²SCAN made most magnetic metals' net moments too large, a few by over half. A weak moment can be several times too large, and even a large one may not be real."], "caution": "Some of these results are doubtful; see the notes after them.", "structure": {"cell": {"a": 3.53, "c": 10.598}, "sites": [["Ni", "1a", 0, 0, 0], ["Ni", "2e", 0, 0.5, 0.5], ["Ni", "2g", 0, 0, 0.3329], ["Ni", "4i", 0, 0.5, 0.1659], ["Zn", "2h", 0.5, 0.5, 0.3335], ["Al", "1c", 0.5, 0.5, 0]], "relaxed_in": "r²SCAN", "starting_structure": "a calculated one from the Alexandria database"}, "values": {"magnetic_order": "ferromagnetic", "kind_of_order_is_decided_in_this_method": true, "net_moment_μB_per_formula_unit": 3.78, "magnetisation_T": 0.33, "site_moments_μB": {"Ni1": 0.41, "Ni2": 0.53, "Ni3": 0.52, "Ni4": 0.45, "Al": -0.03}, "spin_polarisation_at_fermi_level_percent": -63, "list_of_orders": [{"order": "parallel spins", "energy_meV_per_magnetic_atom": 0}, {"order": "spins opposed in none of the Ni2–Ni2 pairs at 2.50 Å and all of the Ni1–Ni3 pairs at 3.53 Å (0.5 μB on only 5/9 of the Ni)", "energy_meV_per_magnetic_atom": 23}, {"order": "spins opposed in half of the Ni1–Ni4 pairs at 2.49 Å, none of the Ni2–Ni2 pairs at 2.50 Å and half of the Ni1–Ni3 pairs at 3.53 Å (0.2 to 0.6 μB on Ni)", "energy_meV_per_magnetic_atom": 26}]}, "ground_state": {"method": "r²SCAN", "program": "dft", "energy_above_hull_meV_per_atom": 16}, "notes_on_the_results": {"notes": ["By their coarse meshes of k-points, the list's energies can be several meV off.", "The polarisation is averaged over about 0.1 eV, and is negative since it favours the minority spin.", "This is the lowest state found from 21 collinear starts. The list's distances and energies, per Ni, are from rougher runs with fewer k-points, on the structure relaxed from parallel spins. The list leaves out further states, from +44 up."]}}